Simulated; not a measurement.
{"formula": "Mn2FeAl3", "space_group": "P4/mmm", "property": "Bader charges", "method": {"name": "r²SCAN, with Bader's analysis of the density", "program": "our DFT code", "known_error": "In our tests on over 100 crystals, our DFT code's and VASP's mean charges of an element differed by 0.01 e in the median, and by about 0.3 e at most, in perchlorates, where our DFT code's match a calculation with all the electrons."}, "notes": ["Sites are numbered by element in the order of the structure's list, and are given only where an element's atoms differ by 0.05 e or more.", "A Bader charge is not an oxidation state: in a salt it's usually smaller, and in an alloy it also counts how the atoms share the space.", "Our own script averages the atoms' charges, and gives any maximum of the density on a bond between two like atoms of a non-metal or metalloid to those atoms.", "Electrons between the atoms, as in an electride, count as an atom's unless the density has a maximum there.", "The remaining notes are on the crystal's structure and ground state.", "r²SCAN puts the magnetic metals Cr, Fe and Co too low in energy beside many of their compounds, so one that has been made can seem unstable, most of all where that element is among its competing phases.", "r²SCAN can give a metal moments that are too large, or that the real one lacks, and can choose the wrong order."], "values": {"mean_charges_e": {"Mn": -0.67, "Fe": -0.94, "Al": 0.76}, "charges_of_unlike_sites_e": {"Al1": 0.63, "Al2": 0.82}, "mean_basin_volumes_Å3": {"Mn": 15.7, "Fe": 16.5, "Al": 10.6}}, "structure": {"cell": {"a": 2.717, "c": 10.779}, "sites": [["Mn", "2g", 0, 0, 0.3319], ["Fe", "1a", 0, 0, 0], ["Al", "1d", 0.5, 0.5, 0.5], ["Al", "2h", 0.5, 0.5, 0.1657]], "relaxed_in": "r²SCAN", "starting_structure": "a calculated one from the Alexandria database"}, "ground_state": {"method": "r²SCAN", "program": "our DFT code", "energy_above_hull_meV_per_atom": 17, "magnetic_order": "ferrimagnetic"}, "run_times": {"this_property": ["Our DFT code, r²SCAN single point with Bader charges (6 atoms, 1,176 k-points, spin-polarised): 36 s on 4 vCPUs (AMD EPYC)."]}}